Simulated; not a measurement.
{"formula": "GaBr3", "space_group": "P2_1/c", "property": "relaxed structure and ground state", "method": {"name": "optB88-vdW", "program": "VASP 6.6.1", "in_general": "The crystal is relaxed with density functional theory in VASP, a plane-wave PAW code, using optB88-vdW, a nonlocal van der Waals functional, with spin. DFT starts from a learned potential's guess (PET-MAD or PET-OMat) where that lies near the starting structure, and from the starting structure too where the guess goes far. A few collinear magnetic orders are tried wherever a moment survives, and the relaxation keeps the starting symmetry unless such an order lowers it. All this is at 0 K, for perfectly ordered crystals, without zero-point energy, spin–orbit coupling or a Hubbard U. VASP gives the energies, forces and stresses, and our own optimiser moves the atoms and the cell, with the stress corrected for the finite cutoff."}, "structure": {"cell": {"a": 8.886, "b": 5.54, "c": 10.939, "beta": 107.63}, "sites": [["Ga", "4e", 0.2031, 0.0013, 0.0501], ["Br", "4e", 0.0007, 0.73, 0.3816], ["Br", "4e", 0.3321, 0.2419, 0.4502], ["Br", "4e", 0.3327, 0.7546, 0.7136]], "relaxed_in": "optB88-vdW", "starting_structure": "a measured one from the Crystallography Open Database", "before_relaxation": {"space_group": "P2_1/c", "cell": {"a": 8.874, "b": 5.637, "c": 11.006, "beta": 107.81}, "sites": [["Ga", "4e", 0.2005, 0.0022, 0.0496], ["Br", "4e", 0.0014, 0.7233, 0.385], ["Br", "4e", 0.3276, 0.2485, 0.4531], ["Br", "4e", 0.3297, 0.7439, 0.7096]]}}, "values": {"volume_Å3_per_atom": 32.08, "density_g_per_cm3": 4.0, "formation_energy_eV_per_atom": -0.787, "band_gap_eV": 2.79, "least_direct_gap_eV": 2.81, "magnetic_order": "none"}, "measured": ["Measured at an unlisted temperature: a = 8.874 Å, b = 5.637 Å, c = 11.006 Å and β = 107.81° (Zeitschrift für Kristallographie 219, 88, 2004; COD 8103998). The relaxed volume is 2.1% smaller. In the measured cell, the relaxed fractional coordinates put every atom within 0.08 Å of its measured place."], "notes_on_the_results": {"notes": ["Relaxed GaBr₃: space group P2_1/c, 16 atoms in the primitive cell, 32.08 Å³ per atom, 4.00 g/cm³", "Neighbours: Ga has 4 Br (2 at 2.30 and 2 at 2.50 Å) [GaBr₄ tetrahedron, angles 93 to 123°]. Br1 has 2 Ga at 2.50 Å (87° apart). Br2 has 1 Ga at 2.30 Å. Br3 has 1 Ga at 2.30 Å. The shortest Ga–Ga distance is 3.44 Å.", "The strongest bonds, judged by their lengths, form separate Ga₂Br₆ groups, and the shortest contact between those is Br–Br at 3.78 Å.", "Formation energy: −0.787 eV per atom, from α-Ga (space group Cmce) and solid Br₂ (space group Cmce).", "Magnetism: no moments survive from a start with parallel spins.", "Band gap (optB88-vdW): 2.79 eV, indirect, from a point near k = (0.29, 0.33, 0.37) to Γ. The least direct gap is 2.81 eV, at Γ. Here k is in the reciprocal axes of the conventional cell."]}, "run_times": {"this_calculation": ["VASP, optB88-vdW single point (16 atoms, 12 k-points, spin-polarised, light settings): 44 s on 32 vCPUs (AMD EPYC).", "The learned potential PET-OMat, finite-difference Hessian to precondition DFT's relaxation, 2 runs (16 atoms): 12 s each on 4 vCPUs (AMD EPYC).", "VASP, optB88-vdW relaxation, 2 runs (16 atoms): 3.0 min (36 k-points, 3 steps) and 4.7 min (12 k-points, 7 steps) on 32 vCPUs.", "VASP, optB88-vdW single point with band energies (16 atoms, 24 k-points, bands at 102 k-points): 3.2 min on 32 vCPUs (AMD EPYC).", "Together these used 6.2 vCPU-hours."]}}